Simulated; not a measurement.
{"formula": "V2Al5", "space_group": "P4/mbm", "property": "relaxed structure and formation energy", "method": {"name": "r²SCAN", "program": "dft", "known_error": "On magnetic metals in our tests, it missed measured formation enthalpies by 0.08 eV per atom and volumes by 2% on average. Its competing phases and elements may have used any of our builds. Put on one zero, their energies agreed within 0.13 meV per atom in nine of ten, but about one magnetic run in fifty ended in another state."}, "notes": ["A learned potential took the relaxation's first steps, and DFT finished it. No distortion of lower symmetry was looked for, except any that an order of spins or orbitals brings, so the crystal may be unstable against one.", "The hull is built from a list of measured and predicted phases of these elements, in the same method. Most of those were relaxed by a learned potential and then loosely by DFT, which in a few left the potential's cell as it was.", "In our tests the cohesive energies of 22 transition metals missed by 0.4 eV per atom on average, and a compound carries its elements' errors in proportion.", "The states at the Fermi level are averaged over about 0.1 eV.", "A label such as Al1 counts that element's sites, in the structure's order.", "The formation energy is relative to bcc V and fcc Al.", "Our list of phases has no other structure of this formula, so none was compared.", "r²SCAN can give a metal moments that are too large, or that the real one lacks, and can choose the wrong order."], "values": {"formation_energy_eV_per_atom": -0.254, "energy_above_hull_meV_per_atom": 78, "cohesive_energy_eV_per_atom": 4.15, "band_gap_eV": 0.0, "states_at_fermi_level_per_eV_per_atom": 0.3, "unenhanced_sommerfeld_coefficient_mJ_per_K2_per_mol_of_atoms": 0.7, "density_g_per_cm3": 3.5, "volume_Å3_per_atom": 16.03, "magnetic_order": "antiferromagnetic", "kind_of_order_is_decided_in_this_method": true, "net_moment_μB_per_formula_unit": 0.0, "dimensions_of_bonding": 3, "is_polar": false, "nearest_neighbours_Å": {"V–Al": 2.67, "Al–Al": 2.73}, "neighbours": {"V": "10 Al (2 at 2.67, 4 at 2.74 and 4 at 2.77 Å) and 2 V at 2.73 Å", "Al1": "4 V at 2.67 Å and 6 Al (2 at 2.73 and 4 at 2.74 Å)", "Al2": "6 Al (4 at 2.73, 1 at 2.74 and 1 at 3.02 Å) and 4 V (2 at 2.74 and 2 at 2.77 Å)"}, "lowest_mixture_of_other_formulas": [{"formula": "VAl3", "space_group": "I4/mmm", "share_of_atoms": 0.857, "formation_energy_eV_per_atom": -0.336, "structure_is_from": "the Materials Project"}, {"formula": "VAl", "space_group": "Cmmm", "share_of_atoms": 0.143, "formation_energy_eV_per_atom": -0.31, "structure_is_from": "the Materials Project"}], "energy_above_that_mixture_meV_per_atom": 78}, "structure": {"cell": {"a": 9.059, "c": 2.735}, "sites": [["V", "4g", 0.1792, 0.6792, 0], ["Al", "2c", 0, 0.5, 0.5], ["Al", "8j", 0.0603, 0.2041, 0.5]], "relaxed_in": "r²SCAN", "before_relaxation": {"source": "a guess, made by putting other elements into another crystal's structure, and relaxing or resizing it with learned potentials", "space_group": "P4/mbm", "cell": {"a": 8.992, "c": 2.677}, "sites": [["V", "4g", 0.1794, 0.6794, 0], ["Al", "2c", 0, 0.5, 0.5], ["Al", "8j", 0.0617, 0.2076, 0.5]]}}, "notes_on_the_results": {"notes": ["The relaxed crystal is itself among the listed phases, one built by analogy with a form of V₂Ga₅.", "It has no gap, as the valence and conduction bands overlap, by at least 0.40 eV."]}, "run_times": {"relaxation_and_ground_state": ["The learned potential PET-OMat, first guess at the structure, which DFT may not use (14 atoms): 10 s on 4 vCPUs (AMD EPYC).", "r²SCAN single point, 9 runs (14 atoms): from 4 s (144 k-points, light settings) to 20 s (144 k-points, spin-polarised, light settings) on 4 vCPUs (AMD EPYC), summing to 1.8 min.", "r²SCAN single point, 10 runs (spin-polarised): from 6 s (28 atoms, 81 k-points, light settings) to 14 s (28 atoms, 192 k-points) on 16 vCPUs, summing to 97 s.", "r²SCAN relaxation, 3 runs (spin-polarised): from 12 s (14 atoms, 162 k-points, 5 steps) to 19 s (28 atoms, 80 k-points, 6 steps) on 16 vCPUs (AMD EPYC), summing to 44 s.", "r²SCAN single point with band energies, 2 runs (28 atoms, 192 k-points, spin-polarised): 69 s (bands at 78 k-points) and 69 s (bands at 25 k-points) on 16 vCPUs (Intel Xeon).", "Together these used 82 vCPU-minutes."]}}